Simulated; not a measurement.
{"material": "amorphous SiO₂/largely crystalline HfO₂ with an oxide layer of Pm, at 10.9×10¹⁴ cations/cm²", "family": "thinner and thicker dipole layers between amorphous silica and largely crystalline hafnia", "design": {"dopant": "Pm", "codopant": null, "share": 50, "cations": 12}, "added_cations_1e14_per_cm2": {"Pm": 10.88}, "method": "Learned potentials made this structure. NEP89 quenched the two films, and PET-MAD relaxed them, and then, with every mass set to 25 u, melted the middle of the stack at 5000 K, held it at 3200 K for 4.5 ps, cooled it to 1400 K in 9 ps and then to 100 K, and relaxed it. r²SCAN in our DFT code at 500 eV (PAW, Γ point, dipole correction) then relaxed it for up to 12 steps, towards 0.12 eV/Å. Atoms tagged 0 stayed where the potentials put them, and those tagged 2 moved as one body. The undoped stacks' and crystalline oxides' values were calculated beforehand in our DFT code, with the same PAW files. A threshold shift is the vacuum step of a blank, which is the same stack with a layer of HfO₂, less this stack's. The learned potential is poor for open 4f shells, so it melted La in place of Pm, and only the DFT relaxation tells the two apart. There Pm is trivalent, with its 4f electrons held in the core, so their levels are left out of the gap. The blank's layer has as many cations as this one. What HSE06 adds to the blank is taken from a blank with eight. No cell was tested for whether bonds still join the silica to the hafnia.", "check_against_measurements": "At this dose the method failed its check. With La, Al and Y, mean shifts from the blank were 0.37 V off, where predicting no shift gives 0.29, though the three came out in the measured order. From the stack with no layer, which wasn't the check's zero, they were 0.20 V off. The measured values were interpolated or scaled from other doses, and the other elements and quantities are unchecked at this one. No measured shift was compared for Pm.", "limits": "There is no silicon channel, gate metal or fixed charge, and the layer was put at the interface by hand. The potentials have no explicit long-range electrostatics. PET-MAD's energies favour large dipoles more than r²SCAN's do, so it probably exaggerates differences between layers. The slab's free faces can set its gap. The melt's height is fixed by an assumed volume for each oxide, which the added thickness mostly repeats.", "note": "This is one small glass. Its step scatters from glass to glass by 0.6 to 1.2 V, depending on the layer, so only the mean of many is a prediction. A state's shares are as our DFT code divides it among the atoms, and another division would give other shares.", "caution": "Some of these results are doubtful; see the notes after them.", "zero_of_the_shifts": "The blank only adds HfO₂ to HfO₂, which should shift nothing, yet its vacuum step lies 0.41 ± 0.05 V from that of the stack with no layer, for an unknown cause. So the zero of these shifts is unsure by about that much, and those from the blank were mostly more negative than the measured ones.", "threshold_shift_of_all_cells_V": {"mean": -0.833, "standard_error": 0.078, "cells": 128, "mean_from_the_stack_with_no_layer": -0.423}, "r2SCAN": {"vacuum_step_hafnia_less_silica_eV": -2.058, "slab_gap_eV": 3.475, "highest_filled_state_shares": {"O": 0.93, "Si": 0.03, "Hf": 0.0, "Pm": 0.04}, "lowest_empty_state_shares": {"O": 0.4, "Si": 0.0, "Hf": 0.6, "Pm": 0.0}, "threshold_shift_V": 0.974, "largest_force_left_eV_per_angstrom": 0.209, "dopants": {"Pm": {"effective_coordination_number": 5.43, "oxygen_bond_angstrom": 2.371, "share_of_its_oxygens_on_Si": 0.32, "share_of_its_oxygens_on_Hf": 0.61}}, "Si_O_Si_bridges": 42, "oxygens_on_one_Si": 12, "O_O_bonds": 0}, "structure_from_the_learned_potentials": {"cell_angstrom": [10.5, 10.5, 31.0], "elements": "O O O Si O O Si O O Si Si Si O O Si Si O Si O Si O Si Si Si O O Si O Si O O O Si Si O O Si O O Si O O Si O O O O O O O O O O Si O Si Si O O Si O O O O O O O O Si O O O O O O O Hf Hf Hf Hf Hf Hf O Hf O Hf O O O O Hf O Hf O O O Hf O O Hf O O O O O O Hf Hf O O O O Hf Hf O O O O O O O O O O Hf O O O O O Hf Hf Hf Hf O Hf O Hf O O O O O Hf O Pm O Pm O Pm Pm O O Pm Pm O O O Pm O O O O O O O O O Pm Pm Pm Pm Pm O", "tags": "100100001000001110111101111100100010100001000010111100110001100001110101211222212111111212221122221122111111212121212111212221212211222212121221111111111111111111111111111111", "positions_angstrom": [[4.954, 4.432, 14.397], [1.394, 6.51, 7.531], [8.62, 4.161, 5.273], [0.939, 5.218, 12.61], [8.257, 10.079, 8.813], [5.277, 7.773, 5.745], [3.845, 8.242, 6.313], [9.301, 0.424, 6.712], [4.972, 8.394, 10.213], [4.896, 7.31, 9.024], [1.675, 0.043, 8.899], [8.517, 4.153, 8.401], [9.757, 8.275, 7.445], [2.667, 0.768, 7.862], [8.212, 10.32, 10.428], [7.121, 2.385, 11.103], [5.85, 1.994, 12.101], [6.628, 7.547, 6.599], [4.252, 6.023, 9.814], [3.515, 7.969, 16.05], [4.109, 1.948, 10.03], [7.499, 7.265, 13.172], [4.367, 3.67, 6.316], [5.58, 9.189, 11.495], [8.402, 1.42, 10.894], [3.09, 1.989, 12.494], [8.671, 4.906, 11.382], [4.439, 6.352, 12.507], [2.022, 5.938, 6.148], [6.277, 7.185, 8.166], [9.364, 9.612, 11.281], [3.202, 4.806, 6.182], [3.911, 0.792, 6.851], [8.727, 9.536, 7.363], [6.513, 2.693, 9.635], [3.847, 7.892, 7.917], [4.921, 5.982, 14.043], [3.892, 2.138, 5.893], [4.679, 3.568, 7.905], [0.535, 7.675, 8.251], [0.061, 2.708, 6.442], [7.708, 3.674, 11.929], [7.195, 4.681, 5.944], [7.486, 8.92, 6.531], [1.434, 8.998, 8.495], [0.747, 5.16, 5.431], [8.577, 7.97, 14.12], [3.81, 9.864, 6.07], [0.146, 7.196, 9.727], [6.633, 10.228, 10.798], [6.621, 8.262, 12.31], [9.765, 8.794, 16.369], [7.202, 4.192, 7.482], [10.064, 4.243, 6.093], [8.204, 6.231, 12.126], [3.828, 5.461, 11.298], [5.148, 2.332, 8.834], [7.341, 6.294, 5.882], [0.371, 0.977, 8.698], [4.3, 2.433, 11.573], [1.909, 0.023, 10.473], [2.702, 7.331, 5.559], [9.688, 4.899, 7.544], [8.979, 2.593, 8.518], [5.714, 4.137, 5.466], [2.225, 5.3, 11.54], [4.516, 4.024, 11.428], [8.352, 4.903, 9.802], [9.943, 1.676, 7.566], [7.277, 6.992, 20.62], [5.21, 1.019, 7.847], [4.479, 9.8, 12.465], [10.026, 0.826, 25.727], [8.371, 9.694, 20.044], [10.074, 9.664, 22.078], [1.277, 3.219, 23.711], [3.03, 4.636, 24.192], [1.277, 1.974, 25.299], [8.283, 7.218, 25.302], [9.971, 5.655, 19.972], [6.529, 4.638, 24.191], [8.25, 3.184, 21.599], [4.542, 1.602, 20.405], [8.347, 8.373, 21.55], [7.505, 6.648, 17.657], [10.079, 0.539, 20.466], [8.343, 4.426, 19.794], [8.288, 8.468, 23.719], [0.015, 6.609, 18.354], [1.279, 5.747, 23.911], [10.03, 9.883, 24.205], [1.28, 8.468, 23.718], [1.346, 2.099, 17.521], [0.628, 6.702, 13.084], [10.033, 8.515, 25.681], [3.028, 8.517, 25.675], [8.278, 1.972, 25.297], [3.026, 3.269, 25.667], [6.497, 0.716, 18.421], [6.599, 5.419, 18.991], [10.027, 3.268, 25.672], [4.778, 0.498, 23.908], [2.624, 7.019, 20.873], [1.197, 9.53, 20.002], [8.296, 1.697, 20.136], [4.918, 9.558, 19.914], [3.105, 0.193, 20.147], [10.188, 3.041, 14.935], [4.78, 5.751, 23.904], [1.045, 4.086, 13.768], [6.526, 3.268, 25.663], [3.045, 4.067, 22.009], [3.026, 9.885, 24.201], [6.52, 0.489, 20.459], [3.033, 6.074, 25.72], [6.542, 3.899, 17.6], [8.28, 0.495, 23.912], [9.954, 4.519, 22.021], [6.547, 1.973, 21.844], [6.558, 4.476, 22.075], [3.028, 0.828, 25.723], [8.558, 1.683, 15.658], [1.276, 0.496, 23.914], [4.776, 3.225, 23.708], [6.528, 9.886, 24.2], [1.01, 4.403, 19.931], [6.53, 6.075, 25.719], [2.813, 3.436, 17.773], [8.284, 3.219, 23.71], [8.281, 5.748, 23.908], [1.334, 8.316, 21.613], [4.933, 3.303, 21.549], [4.777, 1.974, 25.292], [4.781, 7.221, 25.298], [10.029, 6.073, 25.724], [10.03, 4.634, 24.196], [9.996, 2.014, 21.848], [1.28, 7.22, 25.303], [5.115, 6.815, 19.02], [6.531, 8.517, 25.672], [2.967, 9.607, 21.99], [4.779, 8.473, 23.716], [6.526, 0.828, 25.721], [1.164, 3.267, 21.608], [2.808, 7.292, 17.361], [9.137, 6.506, 16.048], [2.374, 9.007, 15.538], [1.024, 8.922, 17.643], [10.097, 7.211, 21.243], [6.707, 3.043, 14.453], [9.673, 10.167, 14.441], [9.759, 1.849, 13.386], [3.921, 6.803, 15.006], [0.907, 8.398, 11.472], [4.789, 2.225, 17.586], [10.396, 3.435, 17.025], [1.072, 10.288, 13.123], [4.843, 8.844, 16.363], [8.386, 2.368, 17.829], [1.66, 1.569, 20.654], [1.19, 1.508, 15.664], [10.406, 0.984, 18.494], [5.053, 1.664, 15.418], [10.229, 4.557, 11.638], [4.984, 4.306, 19.817], [6.628, 9.53, 22.017], [8.731, 4.419, 14.934], [2.768, 0.572, 18.184], [4.891, 7.698, 21.364], [0.746, 1.657, 11.73], [6.318, 8.705, 17.979], [2.961, 5.533, 18.882], [3.341, 0.296, 14.227], [6.488, 6.48, 14.196]]}, "structure_after_r2SCAN": {"cell_angstrom": [10.5, 10.5, 31.0], "elements": "O O O Si O O Si O O Si Si Si O O Si Si O Si O Si O Si Si Si O O Si O Si O O O Si Si O O Si O O Si O O Si O O O O O O O O O O Si O Si Si O O Si O O O O O O O O Si O O O O O O O Hf Hf Hf Hf Hf Hf O Hf O Hf O O O O Hf O Hf O O O Hf O O Hf O O O O O O Hf Hf O O O O Hf Hf O O O O O O O O O O Hf O O O O O Hf Hf Hf Hf O Hf O Hf O O O O O Hf O Pm O Pm O Pm Pm O O Pm Pm O O O Pm O O O O O O O O O Pm Pm Pm Pm Pm O", "tags": "100100001000001110111101111100100010100001000010111100110001100001110101211222212111111212221122221122111111212121212111212221212211222212121221111111111111111111111111111111", "positions_angstrom": [[5.063, 4.196, 14.336], [1.394, 6.51, 7.531], [8.62, 4.161, 5.273], [1.038, 5.255, 12.409], [8.257, 10.079, 8.813], [5.277, 7.773, 5.745], [3.845, 8.242, 6.313], [9.301, 0.424, 6.712], [4.836, 8.479, 10.142], [4.896, 7.31, 9.024], [1.675, 0.043, 8.899], [8.517, 4.153, 8.401], [9.757, 8.275, 7.445], [2.667, 0.768, 7.862], [8.229, 10.257, 10.43], [7.234, 2.391, 11.046], [6.015, 2.042, 12.096], [6.628, 7.547, 6.599], [4.424, 6.006, 9.863], [3.948, 8.01, 15.877], [4.165, 1.949, 10.087], [7.466, 7.164, 13.022], [4.367, 3.67, 6.316], [5.578, 9.085, 11.45], [8.429, 1.344, 10.863], [3.403, 1.842, 12.633], [8.794, 4.91, 11.305], [4.337, 6.276, 12.653], [2.022, 5.938, 6.148], [6.277, 7.185, 8.166], [9.314, 9.48, 11.322], [3.202, 4.806, 6.182], [3.911, 0.792, 6.851], [8.727, 9.536, 7.363], [6.538, 2.698, 9.614], [3.847, 7.892, 7.917], [5.005, 5.746, 14.057], [3.892, 2.138, 5.893], [4.679, 3.568, 7.905], [0.535, 7.675, 8.251], [0.061, 2.708, 6.442], [7.855, 3.671, 11.876], [7.195, 4.681, 5.944], [7.486, 8.92, 6.531], [1.434, 8.998, 8.495], [0.747, 5.16, 5.431], [8.372, 8.091, 13.965], [3.81, 9.864, 6.07], [0.135, 7.21, 9.724], [6.678, 10.123, 10.864], [6.492, 7.875, 12.004], [10.046, 8.972, 15.783], [7.202, 4.192, 7.482], [10.064, 4.243, 6.093], [8.429, 6.221, 12.117], [3.864, 5.502, 11.308], [5.148, 2.332, 8.834], [7.341, 6.294, 5.882], [0.371, 0.977, 8.698], [4.474, 2.429, 11.626], [1.965, -0.068, 10.454], [2.702, 7.331, 5.559], [9.688, 4.899, 7.544], [8.979, 2.593, 8.518], [5.714, 4.137, 5.466], [2.242, 5.586, 11.322], [4.432, 4.024, 11.475], [8.334, 4.945, 9.769], [9.943, 1.676, 7.566], [7.869, 6.896, 19.956], [5.21, 1.019, 7.847], [4.638, 9.708, 12.552], [10.732, 0.691, 24.995], [9.045, 9.568, 19.343], [10.764, 9.526, 21.371], [1.983, 3.085, 22.979], [3.736, 4.502, 23.46], [1.983, 1.839, 24.567], [8.989, 7.084, 24.57], [10.649, 5.596, 19.06], [7.235, 4.503, 23.459], [8.956, 3.121, 20.897], [5.185, 1.509, 19.712], [9.035, 8.234, 20.816], [8.109, 6.652, 16.991], [10.779, 0.443, 19.812], [9.0, 4.344, 19.063], [8.994, 8.333, 22.987], [0.556, 6.631, 17.472], [1.985, 5.612, 23.18], [10.736, 9.748, 23.473], [1.986, 8.334, 22.986], [1.979, 2.168, 17.05], [0.624, 6.647, 13.115], [10.739, 8.38, 24.949], [3.734, 8.382, 24.943], [8.984, 1.837, 24.565], [3.732, 3.134, 24.935], [7.172, 0.657, 17.803], [7.268, 5.407, 18.264], [10.733, 3.133, 24.94], [5.484, 0.364, 23.176], [3.394, 6.895, 20.262], [1.882, 9.456, 19.311], [8.995, 1.564, 19.545], [5.605, 9.474, 19.173], [3.759, 0.076, 19.368], [10.58, 3.046, 14.618], [5.486, 5.616, 23.172], [1.416, 4.044, 13.408], [7.232, 3.133, 24.931], [3.744, 3.959, 21.312], [3.732, 9.75, 23.469], [7.204, 0.376, 19.794], [3.739, 5.939, 24.988], [7.175, 3.809, 16.882], [8.986, 0.36, 23.18], [10.643, 4.422, 21.304], [7.212, 1.892, 21.134], [7.258, 4.371, 21.353], [3.734, 0.694, 24.991], [8.92, 1.707, 15.268], [1.982, 0.362, 23.182], [5.482, 3.09, 22.976], [7.234, 9.751, 23.468], [1.766, 4.498, 19.239], [7.236, 5.94, 24.987], [3.457, 3.488, 17.244], [8.99, 3.084, 22.978], [8.987, 5.613, 23.176], [2.053, 8.185, 20.88], [5.619, 3.218, 20.827], [5.483, 1.84, 24.561], [5.487, 7.086, 24.566], [10.735, 5.938, 24.992], [10.736, 4.5, 23.464], [10.743, 1.945, 21.147], [1.986, 7.085, 24.571], [5.77, 6.777, 18.327], [7.237, 8.382, 24.94], [3.67, 9.502, 21.252], [5.485, 8.338, 22.984], [7.232, 0.693, 24.989], [1.864, 3.238, 20.857], [3.323, 7.703, 17.346], [9.753, 6.683, 15.319], [2.794, 8.912, 15.18], [1.354, 9.07, 16.997], [10.796, 7.119, 20.37], [7.12, 3.269, 14.37], [9.524, 10.268, 13.95], [10.021, 1.942, 13.08], [4.221, 6.511, 15.273], [0.906, 8.418, 11.435], [5.398, 2.281, 17.243], [10.903, 3.392, 16.72], [1.014, 10.147, 12.992], [5.31, 8.882, 15.829], [8.956, 2.303, 17.369], [2.341, 1.559, 19.818], [1.816, 1.661, 15.197], [11.028, 0.822, 17.83], [5.69, 1.577, 15.179], [10.36, 4.591, 11.454], [5.641, 4.232, 19.087], [7.31, 9.401, 21.313], [9.228, 4.49, 14.625], [3.462, 0.587, 17.446], [5.577, 7.718, 20.606], [1.274, 1.568, 11.856], [6.945, 8.675, 17.264], [3.696, 5.596, 18.213], [3.946, 0.344, 14.347], [6.598, 6.189, 14.012]]}, "notes_on_the_results": {"known_limit": "Where our DFT code holds a lanthanide's 4f shell in the core, it uses pslibrary's PAW files with an added f projector. That projector was set by agreement with VASP, so a repeat in VASP isn't wholly independent. "}, "run_times": ["melt and quench of 2 cells with the learned potential PET-MAD, 64 runs (174 atoms): 4,081 to 6,000 s each on 4 vCPUs (AMD EPYC).", "r²SCAN relaxation in our DFT code, 128 runs (174 atoms): 169 to 997 s each on 16 vCPUs (AMD EPYC, Intel Xeon).", "HSE06 single point in our DFT code, 4 runs (174 atoms): 548 to 1,548 s each on 16 vCPUs (AMD EPYC, Intel Xeon)."]}